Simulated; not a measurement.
{"formula": "Ti6VNi5", "space_group": "P2/m", "property": "Bader charges", "method": {"name": "r²SCAN, with Bader's analysis of the density", "program": "our DFT code", "known_error": "In our tests on over 100 crystals, our DFT code's and VASP's mean charges of an element differed by 0.01 e in the median, and by about 0.3 e at most, in perchlorates, where our DFT code's match a calculation with all the electrons."}, "notes": ["Sites are numbered by element in the order of the structure's list, and are given only where an element's atoms differ by 0.05 e or more.", "A Bader charge is not an oxidation state: in a salt it's usually smaller, and in an alloy it also counts how the atoms share the space.", "Our own script averages the atoms' charges, and gives any maximum of the density on a bond between two like atoms of a non-metal or metalloid to those atoms.", "Electrons between the atoms, as in an electride, count as an atom's unless the density has a maximum there.", "The remaining notes are on the crystal's structure and ground state.", "A non-collinear magnetic order, of which none was calculated, may be lower.", "r²SCAN can give a metal moments that are too large, or that the real one lacks, and can choose the wrong order."], "structure": {"cell": {"a": 4.358, "b": 5.952, "c": 6.57, "beta": 104.93}, "sites": [["Ti", "2i", 0, 0.2564, 0], ["Ti", "4o", 0.3548, 0.2513, 0.6531], ["V", "1d", 0.5, 0, 0], ["Ni", "1e", 0.5, 0.5, 0], ["Ni", "2m", 0.1048, 0, 0.3135], ["Ni", "2n", 0.1026, 0.5, 0.3188]], "relaxed_in": "r²SCAN", "starting_structure": "a calculated one from the Alexandria database"}, "values": {"mean_charges_e": {"Ti": 1.2, "V": -0.08, "Ni": -1.42}, "charges_of_unlike_sites_e": {"Ni1": -1.4, "Ni2": -1.54, "Ni3": -1.31}, "mean_basin_volumes_Å3": {"Ti": 10.6, "V": 14.7, "Ni": 17.3}}, "ground_state": {"method": "r²SCAN", "program": "our DFT code", "energy_above_hull_meV_per_atom": 49, "magnetic_order": "ferrimagnetic"}, "run_times": {"this_property": ["Our DFT code, r²SCAN single point with Bader charges (12 atoms, 540 k-points, spin-polarised): 1.8 min on 16 vCPUs (Intel Xeon)."]}}